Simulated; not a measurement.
{"formula": "CsSc5S8", "space_group": "C2/m", "property": "spin–orbit splittings at the band edges", "method": {"name": "r²SCAN with spin–orbit coupling", "program": "dft", "known_error": "In our tests on 11 semiconductors with no atom heavier than tellurium, r²SCAN's split-off energies were typically 5% under the measured ones (in Carrier and Wei, arXiv:cond-mat/0403409), while its gaps are usually too narrow, and its spin splittings have had only one test against measurement (Sakano et al., arXiv:1205.3005)."}, "notes": ["The bands, and so the gap, were made self-consistent with spin–orbit coupling, with no atom moved.", "The crystal has an inversion, which with time reversal keeps every level twofold, so no band's spins are split.", "Coordinates of k are in the reciprocal axes of the conventional cell.", "The remaining notes are on the crystal's structure and ground state.", "The gap in r²SCAN is typically 20 to 30% too narrow, by our tests."], "structure": {"cell": {"a": 19.163, "b": 3.744, "c": 9.324, "beta": 104.41}, "sites": [["Cs", "2a", 0, 0, 0], ["Sc", "2d", 0, 0.5, 0.5], ["Sc", "4i", 0.1574, 0, 0.4653], ["Sc", "4i", 0.2047, 0, 0.8416], ["S", "4i", 0.0778, 0, 0.6504], ["S", "4i", 0.2658, 0, 0.3469], ["S", "4i", 0.3301, 0, 0.0108], ["S", "4i", 0.4146, 0, 0.6753]], "relaxed_in": "r²SCAN", "starting_structure": "a calculated one from the Alexandria database"}, "values": {"r²SCAN_gap_without_the_coupling_eV": 1.87, "r²SCAN_gap_with_the_coupling_eV": 1.86, "valence_top_at": "Γ", "conduction_bottom_at": "zone-boundary point k = (0.5, 0.5, −0.5)", "valence_spin_splitting_meV": 0, "valence_spin_splitting_coefficient_α_eV_Å": 0, "conduction_spin_splitting_meV": 0, "conduction_spin_splitting_coefficient_α_eV_Å": 0}, "ground_state": {"method": "r²SCAN", "program": "dft", "energy_above_hull_meV_per_atom": 2, "magnetic_order": "none"}, "notes_on_the_results": {"notes": ["Without the coupling, neither edge is a threefold level that lies clear of the other bands, so no split-off energy is given."]}, "run_times": {"this_property": ["r²SCAN+SOC single point with band energies (14 atoms, 36 k-points, with a search for the band edges over many further k-points): 13 s on 16 vCPUs (AMD EPYC)."]}}